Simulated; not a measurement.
{"formula": "Pd2PtB", "space_group": "Imm2", "property": "Bader charges", "method": {"name": "r²SCAN, with Bader's analysis of the density", "program": "our DFT code", "known_error": "In our tests on over 100 crystals, our DFT code's and VASP's mean charges of an element differed by 0.01 e in the median, and by about 0.3 e at most, in perchlorates, where our DFT code's match a calculation with all the electrons."}, "notes": ["A Bader charge is not an oxidation state: in a salt it's usually smaller, and in an alloy it also counts how the atoms share the space.", "Our own script averages the atoms' charges, and gives any maximum of the density on a bond between two like atoms of a non-metal or metalloid to those atoms.", "Electrons between the atoms, as in an electride, count as an atom's unless the density has a maximum there.", "The values leave out spin–orbit coupling."], "structure": {"cell": {"a": 2.833, "b": 7.731, "c": 4.851}, "sites": [["Pd", "4d", 0, 0.179, 0], ["Pt", "2a", 0, 0, 0.4951], ["B", "2b", 0, 0.5, 0.3168]], "relaxed_in": "r²SCAN", "starting_structure": "a calculated one from the Alexandria database"}, "values": {"mean_charges_e": {"Pd": -0.01, "Pt": -0.42, "B": 0.45}, "mean_basin_volumes_Å3": {"Pd": 14.9, "Pt": 17.2, "B": 6.0}}, "ground_state": {"method": "r²SCAN", "program": "our DFT code", "energy_above_hull_meV_per_atom": 20, "magnetic_order": "none"}, "run_times": {"this_property": ["Our DFT code, r²SCAN single point with Bader charges (4 atoms, 4,608 k-points): 46 s on 4 vCPUs (AMD EPYC)."]}}